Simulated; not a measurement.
{"formula": "ZnAl2S4", "space_group": "I-4", "property": "phonon spectrum", "method": {"name": "harmonic phonons by finite displacements in r²SCAN", "program": "The DFT code for the forces and phonopy 4.13 for the interpolation, with our own scripts for the force constants and sums", "known_error": "In our tests of r²SCAN on insulators without moments, the highest optical frequency at Γ, without any longitudinal shift, was typically 1.3% from the measured one (91 crystals) and the entropy at 298 K 1.2% (62), with nine in ten within about 6 and 4%, but one soft polar mode was 30% too low."}, "notes": ["The force constants are from frozen waves at 4 distinct wavevectors, on a superlattice that is at least 10 Å across.", "The LO–TO splitting is from Born charges and ε∞ found by perturbation theory with r²SCAN.", "The optical frequencies at Γ are without the shift of the longitudinal modes.", "The sums over the modes are given whether or not the crystal survives to each temperature, and leave out anharmonicity and thermal expansion.", "An instability between the calculated wavevectors could be missed, as could a weak one to a uniform strain.", "The Debye temperature is that of a Debye spectrum with the same mean frequency, and can lie far from the usual one, which rests on the sound waves.", "The dispersion's lines are in the reciprocal axes of the conventional cell, and run from Γ up to the wave that doubles the primitive cell. A point with * is interpolated, which is least sure for the lowest branches, and can make a real mode imaginary. At ζ = 0 the longitudinal modes have their shift for that direction.", "Wavevectors q are in the reciprocal axes of the conventional cell.", "The remaining notes are on the crystal's structure and ground state.", "The gap in r²SCAN is typically 20 to 30% too narrow, by our tests."], "values": {"has_imaginary_modes": false, "highest_frequency_cm-1": 503, "optical_frequencies_at_gamma_cm-1": [120, 120, 131, 188, 188, 213, 229, 274, 274, 310, 321, 373, 423, 424, 424, 447, 447, 449], "highest_longitudinal_frequency_at_gamma_cm-1": 503, "frequencies_at_zone_boundary_cm-1": {"q = (1/2, 0, 1/2)": [73, 101, 108, 110, 132, 146, 162, 181, 208, 243, 254, 268, 302, 327, 353, 426, 431, 436, 448, 463, 486], "q = (1/2, 1/2, 0)": [76, 81, 89, 108, 127, 131, 148, 175, 219, 256, 263, 268, 300, 343, 349, 425, 439, 443, 443, 462, 468], "q = (0, 0, 1)": [86, 86, 101, 129, 129, 153, 156, 156, 187, 237, 271, 271, 286, 335, 351, 426, 426, 465, 465, 473, 481]}, "dispersion_cm-1": {"(ζ, 0, 0)": {"ζ = 0": [0, 0, 0, 120, 125, 131, 188, 189, 213, 229, 274, 284, 310, 321, 373, 423, 424, 434, 447, 449, 503], "ζ = 1/4*": [56, 58, 72, 116, 128, 130, 177, 185, 213, 230, 268, 280, 308, 323, 363, 422, 430, 437, 441, 454, 498], "ζ = 1/2*": [83, 98, 105, 110, 132, 138, 164, 181, 209, 240, 260, 269, 300, 328, 350, 427, 433, 439, 447, 461, 485], "ζ = 3/4*": [90, 95, 101, 120, 130, 151, 155, 171, 197, 244, 264, 269, 289, 334, 345, 429, 432, 455, 465, 466, 474], "ζ = 1": [86, 86, 101, 129, 129, 153, 156, 156, 187, 237, 271, 271, 286, 335, 351, 426, 426, 465, 465, 473, 481]}, "(ζ, ζ, 0)": {"ζ = 0": [0, 0, 0, 120, 125, 131, 188, 189, 213, 229, 274, 284, 310, 321, 373, 423, 424, 434, 447, 449, 503], "ζ = 1/8*": [31, 44, 59, 120, 124, 130, 182, 185, 214, 229, 273, 277, 312, 322, 368, 423, 426, 437, 445, 449, 499], "ζ = 1/4*": [57, 80, 99, 116, 120, 127, 168, 178, 216, 235, 269, 271, 312, 325, 361, 425, 429, 438, 444, 455, 488], "ζ = 3/8*": [72, 89, 96, 112, 122, 131, 152, 175, 218, 247, 266, 267, 305, 334, 356, 426, 432, 441, 445, 460, 474], "ζ = 1/2": [76, 81, 89, 108, 127, 131, 148, 175, 219, 256, 263, 268, 300, 343, 349, 425, 439, 443, 443, 462, 468]}, "(0, 0, ζ)": {"ζ = 0": [0, 0, 0, 120, 120, 131, 188, 188, 223, 229, 274, 274, 320, 321, 373, 424, 424, 439, 447, 447, 501], "ζ = 1/4*": [30, 30, 45, 121, 121, 130, 184, 184, 215, 234, 274, 274, 314, 324, 369, 425, 425, 444, 449, 449, 499], "ζ = 1/2*": [57, 57, 82, 122, 122, 130, 175, 175, 204, 238, 273, 273, 302, 328, 361, 425, 425, 455, 455, 455, 494], "ζ = 3/4*": [78, 78, 99, 126, 126, 142, 163, 163, 193, 238, 272, 272, 290, 332, 354, 426, 426, 462, 462, 466, 487], "ζ = 1": [86, 86, 101, 129, 129, 153, 156, 156, 187, 237, 271, 271, 286, 335, 351, 426, 426, 465, 465, 473, 481]}}, "density_of_states": {"bin_width_cm-1": 40, "percent_of_modes": [0, 5, 13, 12, 7, 6, 12, 5, 9, 1, 12, 14, 3]}, "mean_frequency_cm-1": 268, "mean_frequency_by_element_cm-1": {"Zn": 145, "Al": 334, "S": 266}, "debye_temperature_of_the_mean_frequency_K": 515, "widest_gap_cm-1": 49, "branch_groups": [{"branches": 15, "range_cm-1": [0, 373], "kinetic_energy_percent": {"S": 63, "Zn": 20, "Al": 17}}, {"branches": 6, "range_cm-1": [422, 503], "kinetic_energy_percent": {"Al": 58, "S": 41}}], "zero_point_energy_meV_per_atom": 49.9, "vibrational_free_energy_meV_per_atom": {"50 K": 50, "100 K": 47, "200 K": 35, "298 K": 14, "600 K": -90, "1000 K": -286}, "vibrational_entropy_J_per_K_mol_atoms": {"50 K": 1.9, "100 K": 6.8, "200 K": 16.7, "298 K": 24.6, "600 K": 40.5, "1000 K": 53.0}, "isochoric_heat_capacity_J_per_K_mol_atoms": {"50 K": 4.2, "100 K": 10.4, "200 K": 18.0, "298 K": 21.2, "600 K": 23.9, "1000 K": 24.6}, "isochoric_specific_heat_at_298_K_J_per_g_K": 0.6, "mean_on_site_force_constant_N_per_m": {"Zn": 107, "Al": 211, "S": 162}, "rms_displacement_along_one_axis_at_298_K_Å": {"Zn": 0.105, "Al": 0.092, "S": 0.095}, "rms_displacement_along_one_axis_at_0_K_Å": {"Zn": 0.048, "Al": 0.052, "S": 0.052}, "rms_displacement_by_axis_at_298_K_Å": {"Zn": {"c": 0.11, "perpendicular to c": 0.103}, "Al": {"c": 0.09, "perpendicular to c": 0.093}, "S": {"c": 0.095, "perpendicular to c": 0.095}}}, "structure": {"cell": {"a": 5.314, "c": 10.348}, "sites": [["Zn", "2a", 0, 0, 0], ["Al", "2b", 0, 0, 0.5], ["Al", "2c", 0, 0.5, 0.25], ["S", "8g", 0.2434, 0.2433, 0.6291]], "relaxed_in": "r²SCAN", "starting_structure": "a calculated one from the Open Quantum Materials Database"}, "ground_state": {"method": "r²SCAN", "program": "dft", "energy_above_hull_meV_per_atom": 0, "magnetic_order": "none"}, "notes_on_the_results": {"notes": ["The zone's boundary is listed only where a wave doubles the cell. The softest mode there has 43% of its kinetic energy on Zn, 40% on S and 17% on Al. Zn moves furthest."]}, "run_times": {"this_property": ["r²SCAN single point, 51 runs: from 8 s (7 atoms, 128 k-points) to 23 s (14 atoms, 64 k-points) on 4 vCPUs (AMD EPYC), summing to 15 min.", "r²SCAN DFPT permittivity and Born charges with their ground state (7 atoms, 75 k-points, further k-points of its own for the field's response): 14 s on 4 vCPUs (AMD EPYC).", "phonopy, phonon spectrum and thermal properties from given force constants (7 atoms): 3 s on 4 vCPUs (AMD EPYC).", "phonopy, phonon density of states from given force constants (7 atoms): 2 s on 4 vCPUs (AMD EPYC).", "phonopy, phonon dispersion from given force constants (7 atoms): 2 s on 4 vCPUs (AMD EPYC).", "Together these used 61 vCPU-minutes."]}}